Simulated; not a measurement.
{"formula": "Sr12Ag6In", "space_group": "Im-3", "property": "orbital make-up of the electronic states", "method": {"name": "r²SCAN, with Löwdin's projections of the states", "program": "our DFT code", "known_error": "In our tests on 61 crystals, our DFT code and VASP agreed within 0.05 eV on a centre and 1 point on a share nine times in ten, but another choice of orbitals often changes a share by 10 to 60% of itself, and typically moves a centre by 0.1 eV, or by 0.3 for an early metal's d and 0.7 for a metal's p."}, "notes": ["Our DFT code projects the states on free atoms' orbitals, made orthogonal by Löwdin's method, and our own script averages over energy, so counts and shares are approximate.", "A shell's centre is the mean energy of the middle 80% of its filled states, over all its element's atoms, and its marks are the means around their 10% and 90% points. Its count includes its share of the bonds, so a formally empty shell has one too.", "Energies are from the Fermi level, and states are counted down to −12 eV, or −17 for In 5s and In 5p. A shell may have gaps between its marks, so its centre is a mean and needn't be a level. Weight in a distant band can pull a mark far out, and the centre too.", "Densities of states are of both spins, and are converged to about 5%, except beside narrow peaks and in dips. Those at the Fermi level are averaged over about 0.1 eV, so beside a steep edge they take in its tail.", "The rest of the states lies in shells that aren't named, such as most elements' outer s, or in no orbital, as between the atoms. Most metals' empty p shells aren't projected on, so their neighbours' counts and shares take in part of that weight.", "The empty d shell of Sr is projected on for the shares, and not for the counts.", "The d shell of Sr is wide enough to take in part of the neighbours' states, so its weight at the Fermi level can be too high.", "These states are calculated without spin–orbit coupling, which would split In 5p."], "values": {"filled_shells": {"Ag 4d": {"electrons_per_atom": 9.9, "centre_eV": -5.07, "lower_mark_eV": -5.6, "upper_mark_eV": -4.6}, "In 5s": {"electrons_per_atom": 1.7, "centre_eV": -4.79, "lower_mark_eV": -5.2, "upper_mark_eV": -2.6}, "In 5p": {"electrons_per_atom": 3.7, "centre_eV": -0.79, "lower_mark_eV": -1.8, "upper_mark_eV": -0.2}}, "states_at_the_fermi_level_per_eV_per_atom": 0.77, "mean_states_per_eV_per_atom_in_ranges_from_the_fermi_level": {"−1.5 to 0 eV": 0.54, "−0.3 to 0 eV": 0.64, "0 to 0.3 eV": 0.95, "0 to 1.5 eV": 0.89}, "shares_at_the_fermi_level_percent": {"Sr 4d": 62, "In 5p": 8, "Ag 4d": 1, "the rest": 29}, "states_at_the_fermi_level_per_eV_per_atom_of_its_element": {"Sr 4d": 0.76, "Ag 4d": 0.021, "In 5s": 0.005, "In 5p": 1.17}}, "structure": {"cell": {"a": 11.244}, "sites": [["Sr", "24g", 0, 0.1811, 0.2955], ["Ag", "12e", 0.1232, 0, 0.5], ["In", "2a", 0, 0, 0]], "relaxed_in": "r²SCAN", "starting_structure": "a calculated one from the Alexandria database"}, "ground_state": {"method": "r²SCAN", "program": "our DFT code", "energy_above_hull_meV_per_atom": 39, "magnetic_order": "none"}, "notes_on_the_results": {"notes": ["Within 1.5 eV of the Fermi level the density of states, per eV and atom and averaged over about 0.1 eV, is highest (1.58) at the upper end of that range. Within 1.5 eV of the Fermi level it is lowest (0.29) at −1.25 eV."]}, "run_times": {"this_property": ["Our DFT code, r²SCAN single point with density of states, 2 runs (19 atoms, 5×5×5 k-mesh, 9×9×9 k-mesh for the density of states): 27 to 60 s each on 16 vCPUs.", "Of these, the runs added for the analysis of the shells (methods run: r²SCAN) used 16 vCPU-minutes.", "Of these, the runs added for the analysis of the Fermi level (methods run: r²SCAN) used 7.2 vCPU-minutes.", "A calculation may also rest on runs that weren't added for it."]}}